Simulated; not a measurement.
{"series": "A free film of a compound in the phase monoclinic (P2₁/c) with (001) faces, 7 layers of cations thick, at its crystal's own lattice, bare", "what_changes": "the compound", "about": "These values are gathered from the members' own records, and the series may have further members that aren't given here. A pair of members is compared in the methods that have both. The methods disagree on it if two put it in opposite orders, each by more than any stated margin, and it's otherwise too close to tell if one is within that margin. Signs are counted likewise. A percentage is null where the mean size is within the margin. Agreement between methods doesn't show that they're right.", "quantities": [{"quantity": "the mean surface energy of its two faces, in J/m²", "methods_and_checks": ["Single points, in VASP unless another code is named, on r²SCAN+rVV10 structures that the learned potential PET-MAD searched, at 0 K with static nuclei. One-shot HSE06 is HSE06's energy and levels on r²SCAN+rVV10's orbitals, without self-consistency. r²SCAN+rVV10's bare surface energies, as means over Wulff shapes, against 17 measured on oxides, nearly all by calorimetry on powders: 28% off on average (our mark is 25%), and 7 are too large in size; the changes between them are 79% off (mark 50%), and 37 of 49 go the right way. This missed our marks. The measurements disagree too: monoclinic ZrO2 has 3.45 J/m² by its heat of solution (Radha et al., 2009), and 1.93 by that of adsorbing water (Drazin and Castro, 2015). r²SCAN+rVV10's shifts of the outer atoms, against 18 from diffraction on TiO2, Al2O3, MgO and ZnO: 64% off on average (our mark is 40%), and 12 are too large in size; 16 of 18 have the right sign. This missed our marks. A search with twice the effort, from another seed, found a lower form, by over 0.02 J/m², in 0 of 40 bare films that keep their phase. The largest gain was 0.00 J/m², or 0% of their mean surface energy. The records give the forms so found, but a film with no such start may have missed as much."], "members": [{"member": "HfO2", "r²SCAN+rVV10": 2.038, "r²SCAN": 1.771, "PBEsol": 1.702, "LDA": 1.992, "one-shot HSE06": 1.62, "HSE06": 1.616, "PBEsol in Quantum ESPRESSO": 1.693}, {"member": "ZrO2", "r²SCAN+rVV10": 1.831, "r²SCAN": 1.583, "PBEsol": 1.55, "LDA": 1.842, "one-shot HSE06": 1.479, "HSE06": 1.479}, {"member": "Hf0.5Zr0.5O2", "r²SCAN+rVV10": 1.929, "r²SCAN": 1.673, "PBEsol": 1.624, "LDA": 1.914, "one-shot HSE06": 1.547, "HSE06": 1.544}], "agreement": {"margin": 0.02, "all methods": {"on_each_member's_sign": {"agree": 3, "disagree": 0}, "on_each_pair's_order": {"agree": 3, "disagree": 0}}, "r²SCAN against r²SCAN+rVV10": {"on_each_member's_sign": {"agree": 3, "disagree": 0}, "on_each_pair's_order": {"agree": 3, "disagree": 0}, "mean_difference": -0.257, "mean_absolute_difference_as_percent_of_the_mean_size": 13.3, "mean_absolute_difference_in_changes_between_members_as_percent_of_their_mean_size": 9.2}, "PBEsol against r²SCAN+rVV10": {"on_each_member's_sign": {"agree": 3, "disagree": 0}, "on_each_pair's_order": {"agree": 3, "disagree": 0}, "mean_difference": -0.307, "mean_absolute_difference_as_percent_of_the_mean_size": 15.9, "mean_absolute_difference_in_changes_between_members_as_percent_of_their_mean_size": 26.6}, "LDA against r²SCAN+rVV10": {"on_each_member's_sign": {"agree": 3, "disagree": 0}, "on_each_pair's_order": {"agree": 3, "disagree": 0}, "mean_difference": -0.0167, "mean_absolute_difference_as_percent_of_the_mean_size": 1.2, "mean_absolute_difference_in_changes_between_members_as_percent_of_their_mean_size": 27.5}, "one-shot HSE06 against r²SCAN+rVV10": {"on_each_member's_sign": {"agree": 3, "disagree": 0}, "on_each_pair's_order": {"agree": 3, "disagree": 0}, "mean_difference": -0.384, "mean_absolute_difference_as_percent_of_the_mean_size": 19.9, "mean_absolute_difference_in_changes_between_members_as_percent_of_their_mean_size": 31.9}, "HSE06 against r²SCAN+rVV10": {"on_each_member's_sign": {"agree": 3, "disagree": 0}, "on_each_pair's_order": {"agree": 3, "disagree": 0}, "mean_difference": -0.386, "mean_absolute_difference_as_percent_of_the_mean_size": 20.0, "mean_absolute_difference_in_changes_between_members_as_percent_of_their_mean_size": 33.8}}}, {"quantity": "the film's energy over the compound's usual crystal, in meV per cation", "methods_and_checks": ["Single points, in VASP unless another code is named, on r²SCAN+rVV10 structures that the learned potential PET-MAD searched, at 0 K with static nuclei. One-shot HSE06 is HSE06's energy and levels on r²SCAN+rVV10's orbitals, without self-consistency. r²SCAN+rVV10's bare surface energies, as means over Wulff shapes, against 17 measured on oxides, nearly all by calorimetry on powders: 28% off on average (our mark is 25%), and 7 are too large in size; the changes between them are 79% off (mark 50%), and 37 of 49 go the right way. This missed our marks. The measurements disagree too: monoclinic ZrO2 has 3.45 J/m² by its heat of solution (Radha et al., 2009), and 1.93 by that of adsorbing water (Drazin and Castro, 2015). r²SCAN+rVV10's shifts of the outer atoms, against 18 from diffraction on TiO2, Al2O3, MgO and ZnO: 64% off on average (our mark is 40%), and 12 are too large in size; 16 of 18 have the right sign. This missed our marks. A search with twice the effort, from another seed, found a lower form, by over 0.02 J/m², in 0 of 40 bare films that keep their phase. The largest gain was 0.00 J/m², or 0% of their mean surface energy. The records give the forms so found, but a film with no such start may have missed as much."], "members": [{"member": "HfO2", "r²SCAN+rVV10": 479.1, "r²SCAN": 416.3, "PBEsol": 400.2, "LDA": 468.2, "one-shot HSE06": 380.9, "HSE06": 379.8}, {"member": "ZrO2", "r²SCAN+rVV10": 438.2, "r²SCAN": 379.1, "PBEsol": 371.0, "LDA": 440.9, "one-shot HSE06": 354.1, "HSE06": 354.2}, {"member": "Hf0.5Zr0.5O2", "r²SCAN+rVV10": 458.1, "r²SCAN": 397.1, "PBEsol": 385.3, "LDA": 454.2, "one-shot HSE06": 367.0, "HSE06": 366.4}], "agreement": {"margin": 3.0, "all methods": {"on_each_member's_sign": {"agree": 3, "disagree": 0}, "on_each_pair's_order": {"agree": 3, "disagree": 0}}, "r²SCAN against r²SCAN+rVV10": {"on_each_member's_sign": {"agree": 3, "disagree": 0}, "on_each_pair's_order": {"agree": 3, "disagree": 0}, "mean_difference": -61.0, "mean_absolute_difference_as_percent_of_the_mean_size": 13.3, "mean_absolute_difference_in_changes_between_members_as_percent_of_their_mean_size": 9.0}, "PBEsol against r²SCAN+rVV10": {"on_each_member's_sign": {"agree": 3, "disagree": 0}, "on_each_pair's_order": {"agree": 3, "disagree": 0}, "mean_difference": -73.0, "mean_absolute_difference_as_percent_of_the_mean_size": 15.9, "mean_absolute_difference_in_changes_between_members_as_percent_of_their_mean_size": 28.6}, "LDA against r²SCAN+rVV10": {"on_each_member's_sign": {"agree": 3, "disagree": 0}, "on_each_pair's_order": {"agree": 3, "disagree": 0}, "mean_difference": -4.03, "mean_absolute_difference_as_percent_of_the_mean_size": 1.3, "mean_absolute_difference_in_changes_between_members_as_percent_of_their_mean_size": 33.3}, "one-shot HSE06 against r²SCAN+rVV10": {"on_each_member's_sign": {"agree": 3, "disagree": 0}, "on_each_pair's_order": {"agree": 3, "disagree": 0}, "mean_difference": -91.1, "mean_absolute_difference_as_percent_of_the_mean_size": 19.9, "mean_absolute_difference_in_changes_between_members_as_percent_of_their_mean_size": 34.5}, "HSE06 against r²SCAN+rVV10": {"on_each_member's_sign": {"agree": 3, "disagree": 0}, "on_each_pair's_order": {"agree": 3, "disagree": 0}, "mean_difference": -91.7, "mean_absolute_difference_as_percent_of_the_mean_size": 20.0, "mean_absolute_difference_in_changes_between_members_as_percent_of_their_mean_size": 37.4}}}, {"quantity": "the film's gap, in eV", "methods_and_checks": ["Single points, in VASP unless another code is named, on r²SCAN+rVV10 structures that the learned potential PET-MAD searched, at 0 K with static nuclei. One-shot HSE06 is HSE06's energy and levels on r²SCAN+rVV10's orbitals, without self-consistency. The crystals' ionisation energies in HSE06, one-shot or self-consistent, against 9 from photoemission on oxides and GaN: 7% off on average (our mark is 10%), and 3 are too large in size; the changes between them are 71% off (mark 50%), and 24 of 27 go the right way. This missed our marks. A search with twice the effort, from another seed, found a lower form, by over 0.02 J/m², in 0 of 40 bare films that keep their phase. The largest gain was 0.00 J/m², or 0% of their mean surface energy. The records give the forms so found, but a film with no such start may have missed as much. One-shot gaps are wider than self-consistent ones by 10% in TiO2, 32% in CeO2, and within 5% of them in our other compounds that had both."], "members": [{"member": "HfO2", "r²SCAN+rVV10": 4.18, "one-shot HSE06": 5.38, "HSE06": 5.25}, {"member": "ZrO2", "r²SCAN+rVV10": 3.95, "one-shot HSE06": 5.15, "HSE06": 5.03}, {"member": "Hf0.5Zr0.5O2", "r²SCAN+rVV10": 3.85, "one-shot HSE06": 5.06, "HSE06": 4.94}], "agreement": {"margin": 0.05, "all methods": {"on_each_member's_sign": {"agree": 3, "disagree": 0}, "on_each_pair's_order": {"agree": 3, "disagree": 0}}, "one-shot HSE06 against r²SCAN+rVV10": {"on_each_member's_sign": {"agree": 3, "disagree": 0}, "on_each_pair's_order": {"agree": 3, "disagree": 0}, "mean_difference": 1.2, "mean_absolute_difference_as_percent_of_the_mean_size": 30.1, "mean_absolute_difference_in_changes_between_members_as_percent_of_their_mean_size": 3.0}, "HSE06 against r²SCAN+rVV10": {"on_each_member's_sign": {"agree": 3, "disagree": 0}, "on_each_pair's_order": {"agree": 3, "disagree": 0}, "mean_difference": 1.08, "mean_absolute_difference_as_percent_of_the_mean_size": 27.0, "mean_absolute_difference_in_changes_between_members_as_percent_of_their_mean_size": 6.1}}}, {"quantity": "the crystal's ionisation energy through the film's faces, as their mean, in eV", "methods_and_checks": ["Single points, in VASP unless another code is named, on r²SCAN+rVV10 structures that the learned potential PET-MAD searched, at 0 K with static nuclei. One-shot HSE06 is HSE06's energy and levels on r²SCAN+rVV10's orbitals, without self-consistency. The crystals' ionisation energies in HSE06, one-shot or self-consistent, against 9 from photoemission on oxides and GaN: 7% off on average (our mark is 10%), and 3 are too large in size; the changes between them are 71% off (mark 50%), and 24 of 27 go the right way. This missed our marks. A search with twice the effort, from another seed, found a lower form, by over 0.02 J/m², in 0 of 40 bare films that keep their phase. The largest gain was 0.00 J/m², or 0% of their mean surface energy. The records give the forms so found, but a film with no such start may have missed as much. One-shot gaps are wider than self-consistent ones by 10% in TiO2, 32% in CeO2, and within 5% of them in our other compounds that had both."], "members": [{"member": "HfO2", "r²SCAN+rVV10": 7.77, "one-shot HSE06": 8.5, "HSE06": 8.49}, {"member": "ZrO2", "r²SCAN+rVV10": 7.6, "one-shot HSE06": 8.33, "HSE06": 8.31}, {"member": "Hf0.5Zr0.5O2", "r²SCAN+rVV10": 7.67, "one-shot HSE06": 8.41, "HSE06": 8.38}], "agreement": {"margin": 0.05, "all methods": {"on_each_member's_sign": {"agree": 3, "disagree": 0}, "on_each_pair's_order": {"agree": 3, "disagree": 0}}, "one-shot HSE06 against r²SCAN+rVV10": {"on_each_member's_sign": {"agree": 3, "disagree": 0}, "on_each_pair's_order": {"agree": 3, "disagree": 0}, "mean_difference": 0.733, "mean_absolute_difference_as_percent_of_the_mean_size": 9.5, "mean_absolute_difference_in_changes_between_members_as_percent_of_their_mean_size": 5.9}, "HSE06 against r²SCAN+rVV10": {"on_each_member's_sign": {"agree": 3, "disagree": 0}, "on_each_pair's_order": {"agree": 3, "disagree": 0}, "mean_difference": 0.713, "mean_absolute_difference_as_percent_of_the_mean_size": 9.3, "mean_absolute_difference_in_changes_between_members_as_percent_of_their_mean_size": 5.9}}}, {"quantity": "the mean surface stress, in N/m", "methods_and_checks": ["Single points, in VASP unless another code is named, on r²SCAN+rVV10 structures that the learned potential PET-MAD searched, at 0 K with static nuclei. One-shot HSE06 is HSE06's energy and levels on r²SCAN+rVV10's orbitals, without self-consistency. It hasn't been checked against measurements. A search with twice the effort, from another seed, found a lower form, by over 0.02 J/m², in 0 of 40 bare films that keep their phase. The largest gain was 0.00 J/m², or 0% of their mean surface energy. The records give the forms so found, but a film with no such start may have missed as much."], "members": [{"member": "HfO2", "r²SCAN+rVV10": 3.76}, {"member": "ZrO2", "r²SCAN+rVV10": 3.58}, {"member": "Hf0.5Zr0.5O2", "r²SCAN+rVV10": 3.69}]}]}